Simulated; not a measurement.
{"formula": "Li2SeO4·H2O", "space_group": "P2_1", "property": "infrared spectrum", "method": {"name": "r²SCAN, from the harmonic vibrations at Γ and the Born charges", "program": "dft", "known_error": "In our tests of r²SCAN on 200 measured infrared and Raman lines of 41 crystals, half of the frequencies were within 1.6% and nine in ten within 7%, soft ones worst, but no intensity was compared with a measurement."}, "notes": ["By symmetry, the optical modes are 29A + 28B, seen in both Raman and infrared spectra.", "Only a few kinds of bond are examined in naming a mode's motion, so it may also stretch others.", "The lines are at their harmonic, transverse frequencies. Stability away from Γ wasn't calculated. Intensities are areas, averaged over directions and for a mole of the formula as it's written. A relative one has the largest as 100. Brackets give the direction of the field that is absorbed. Only the main shares of the kinetic energy are given.", "Harmonic stretches of bonds to H lie several per cent above the real ones.", "The remaining notes are on the crystal's structure and ground state.", "The gap in r²SCAN is typically 20 to 30% too narrow, by our tests."], "caution": "Some of these results are doubtful; see the notes after them.", "values": {"infrared_active_lines": 57, "strongest_line_cm-1": 3485, "its_intensity_km_per_mol": 530, "total_intensity_km_per_mol": 4789, "highest_polar_longitudinal_frequency_cm-1": 3654, "lines": [{"frequency_cm-1": 63, "symmetry": "A (∥ b)", "relative_intensity": 2, "raman_active": true, "kinetic_energy": "O 81%", "motion": "shifts H₂O groups"}, {"frequency_cm-1": 79, "symmetry": "B (⊥ b)", "relative_intensity": 0, "raman_active": true, "kinetic_energy": "O 67%, Se 26%"}, {"frequency_cm-1": 83, "symmetry": "A (∥ b)", "relative_intensity": 0, "raman_active": true, "kinetic_energy": "Se 48%, O 47%", "motion": "shifts SeO₄ groups"}, {"frequency_cm-1": 111, "symmetry": "B (⊥ b)", "relative_intensity": 0, "raman_active": true, "kinetic_energy": "O 64%, Se 24%"}, {"frequency_cm-1": 120, "symmetry": "A (∥ b)", "relative_intensity": 0, "raman_active": true, "kinetic_energy": "O 56%, Se 39%", "motion": "shifts SeO₄ groups"}, {"frequency_cm-1": 127, "symmetry": "A (∥ b)", "relative_intensity": 0, "raman_active": true, "kinetic_energy": "O 90%", "motion": "turns SeO₄ groups"}, {"frequency_cm-1": 134, "symmetry": "B (⊥ b)", "relative_intensity": 1, "raman_active": true, "kinetic_energy": "O 74%"}, {"frequency_cm-1": 139, "symmetry": "A (∥ b)", "relative_intensity": 0, "raman_active": true, "kinetic_energy": "O 83%", "motion": "turns SeO₄ groups"}, {"frequency_cm-1": 143, "symmetry": "B (⊥ b)", "relative_intensity": 0, "raman_active": true, "kinetic_energy": "O 95%", "motion": "turns SeO₄ groups"}, {"frequency_cm-1": 170, "symmetry": "A (∥ b)", "relative_intensity": 0, "raman_active": true, "kinetic_energy": "O 82%"}, {"frequency_cm-1": 188, "symmetry": "B (⊥ b)", "relative_intensity": 0, "raman_active": true, "kinetic_energy": "O 81%"}, {"frequency_cm-1": 201, "symmetry": "A (∥ b)", "relative_intensity": 2, "raman_active": true, "kinetic_energy": "O 74%"}, {"frequency_cm-1": 210, "symmetry": "A (∥ b)", "relative_intensity": 0, "raman_active": true, "kinetic_energy": "O 85%", "motion": "shifts H₂O groups"}, {"frequency_cm-1": 237, "symmetry": "B (⊥ b)", "relative_intensity": 2, "raman_active": true, "kinetic_energy": "O 81%", "motion": "shifts H₂O groups"}, {"frequency_cm-1": 251, "symmetry": "B (⊥ b)", "relative_intensity": 5, "raman_active": true, "kinetic_energy": "O 95%", "motion": "turns SeO₄ groups"}, {"frequency_cm-1": 295, "symmetry": "A (∥ b)", "relative_intensity": 14, "raman_active": true, "kinetic_energy": "H 57%, O 32%"}, {"frequency_cm-1": 308, "symmetry": "A (∥ b)", "relative_intensity": 1, "raman_active": true, "kinetic_energy": "O 58%, Li 39%", "motion": "bends SeO₄ groups"}, {"frequency_cm-1": 313, "symmetry": "B (⊥ b)", "relative_intensity": 17, "raman_active": true, "kinetic_energy": "O 75%, Li 24%", "motion": "bends SeO₄ groups"}, {"frequency_cm-1": 320, "symmetry": "A (∥ b)", "relative_intensity": 0, "raman_active": true, "kinetic_energy": "O 44%, H 32%, Li 21%"}, {"frequency_cm-1": 334, "symmetry": "B (⊥ b)", "relative_intensity": 6, "raman_active": true, "kinetic_energy": "O 76%, Li 21%", "motion": "bends SeO₄ groups"}, {"frequency_cm-1": 349, "symmetry": "A (∥ b)", "relative_intensity": 0, "raman_active": true, "kinetic_energy": "O 52%, Li 37%", "motion": "bends SeO₄ groups"}, {"frequency_cm-1": 359, "symmetry": "B (⊥ b)", "relative_intensity": 3, "raman_active": true, "kinetic_energy": "Li 52%, O 36%"}, {"frequency_cm-1": 379, "symmetry": "B (⊥ b)", "relative_intensity": 4, "raman_active": true, "kinetic_energy": "O 47%, Li 40%"}, {"frequency_cm-1": 385, "symmetry": "A (∥ b)", "relative_intensity": 13, "raman_active": true, "kinetic_energy": "Li 45%, O 43%"}, {"frequency_cm-1": 387, "symmetry": "A (∥ b)", "relative_intensity": 5, "raman_active": true, "kinetic_energy": "Li 50%, O 32%, Se 16%"}, {"frequency_cm-1": 425, "symmetry": "B (⊥ b)", "relative_intensity": 4, "raman_active": true, "kinetic_energy": "O 57%, Li 23%, Se 20%", "motion": "bends SeO₄ groups"}, {"frequency_cm-1": 425, "symmetry": "A (∥ b)", "relative_intensity": 10, "raman_active": true, "kinetic_energy": "Li 66%, O 26%"}, {"frequency_cm-1": 439, "symmetry": "B (⊥ b)", "relative_intensity": 16, "raman_active": true, "kinetic_energy": "Li 86%"}, {"frequency_cm-1": 441, "symmetry": "A (∥ b)", "relative_intensity": 3, "raman_active": true, "kinetic_energy": "Li 75%, O 22%"}, {"frequency_cm-1": 446, "symmetry": "B (⊥ b)", "relative_intensity": 44, "raman_active": true, "kinetic_energy": "Li 66%, O 27%"}, {"frequency_cm-1": 454, "symmetry": "B (⊥ b)", "relative_intensity": 26, "raman_active": true, "kinetic_energy": "Li 61%, O 17%, H 17%"}, {"frequency_cm-1": 458, "symmetry": "A (∥ b)", "relative_intensity": 6, "raman_active": true, "kinetic_energy": "Li 58%, O 41%"}, {"frequency_cm-1": 482, "symmetry": "B (⊥ b)", "relative_intensity": 8, "raman_active": true, "kinetic_energy": "O 50%, Li 43%"}, {"frequency_cm-1": 492, "symmetry": "A (∥ b)", "relative_intensity": 18, "raman_active": true, "kinetic_energy": "Li 49%, O 45%"}, {"frequency_cm-1": 498, "symmetry": "B (⊥ b)", "relative_intensity": 61, "raman_active": true, "kinetic_energy": "O 50%, Li 45%"}, {"frequency_cm-1": 501, "symmetry": "A (∥ b)", "relative_intensity": 23, "raman_active": true, "kinetic_energy": "O 48%, Li 45%"}, {"frequency_cm-1": 514, "symmetry": "B (⊥ b)", "relative_intensity": 5, "raman_active": true, "kinetic_energy": "Li 63%, O 26%"}, {"frequency_cm-1": 520, "symmetry": "A (∥ b)", "relative_intensity": 6, "raman_active": true, "kinetic_energy": "O 45%, Li 42%"}, {"frequency_cm-1": 541, "symmetry": "B (⊥ b)", "relative_intensity": 4, "raman_active": true, "kinetic_energy": "H 73%", "motion": "turns H₂O groups"}, {"frequency_cm-1": 643, "symmetry": "B (⊥ b)", "relative_intensity": 16, "raman_active": true, "kinetic_energy": "H 85%", "motion": "turns H₂O groups"}, {"frequency_cm-1": 670, "symmetry": "A (∥ b)", "relative_intensity": 1, "raman_active": true, "kinetic_energy": "H 86%", "motion": "turns H₂O groups"}, {"frequency_cm-1": 701, "symmetry": "A (∥ b)", "relative_intensity": 29, "raman_active": true, "kinetic_energy": "H 88%", "motion": "turns H₂O groups"}, {"frequency_cm-1": 795, "symmetry": "B (⊥ b)", "relative_intensity": 23, "raman_active": true, "kinetic_energy": "H 87%", "motion": "turns H₂O groups"}, {"frequency_cm-1": 851, "symmetry": "A (∥ b)", "relative_intensity": 35, "raman_active": true, "kinetic_energy": "O 91%", "motion": "stretches Se–O"}, {"frequency_cm-1": 857, "symmetry": "B (⊥ b)", "relative_intensity": 4, "raman_active": true, "kinetic_energy": "O 89%", "motion": "stretches Se–O"}, {"frequency_cm-1": 866, "symmetry": "B (⊥ b)", "relative_intensity": 78, "raman_active": true, "kinetic_energy": "O 80%, Se 20%", "motion": "stretches Se–O antisymmetrically"}, {"frequency_cm-1": 867, "symmetry": "A (∥ b)", "relative_intensity": 35, "raman_active": true, "kinetic_energy": "O 87%", "motion": "stretches Se–O"}, {"frequency_cm-1": 874, "symmetry": "B (⊥ b)", "relative_intensity": 25, "raman_active": true, "kinetic_energy": "O 83%", "motion": "stretches Se–O antisymmetrically"}, {"frequency_cm-1": 895, "symmetry": "A (∥ b)", "relative_intensity": 4, "raman_active": true, "kinetic_energy": "O 80%, Se 19%", "motion": "stretches Se–O antisymmetrically"}, {"frequency_cm-1": 905, "symmetry": "B (⊥ b)", "relative_intensity": 61, "raman_active": true, "kinetic_energy": "O 81%, Se 17%", "motion": "stretches Se–O antisymmetrically"}, {"frequency_cm-1": 918, "symmetry": "A (∥ b)", "relative_intensity": 0, "raman_active": true, "kinetic_energy": "O 77%, Se 21%", "motion": "stretches Se–O antisymmetrically"}, {"frequency_cm-1": 1676, "symmetry": "A (∥ b)", "relative_intensity": 33, "raman_active": true, "kinetic_energy": "H 93%", "motion": "bends H₂O groups"}, {"frequency_cm-1": 1680, "symmetry": "B (⊥ b)", "relative_intensity": 18, "raman_active": true, "kinetic_energy": "H 93%", "motion": "bends H₂O groups"}, {"frequency_cm-1": 3485, "symmetry": "A (∥ b)", "relative_intensity": 100, "raman_active": true, "kinetic_energy": "H 95%", "motion": "stretches O–H"}, {"frequency_cm-1": 3572, "symmetry": "B (⊥ b)", "relative_intensity": 40, "raman_active": true, "kinetic_energy": "H 94%", "motion": "stretches O–H"}, {"frequency_cm-1": 3637, "symmetry": "B (⊥ b)", "relative_intensity": 84, "raman_active": true, "kinetic_energy": "H 94%", "motion": "stretches O–H"}, {"frequency_cm-1": 3653, "symmetry": "A (∥ b)", "relative_intensity": 5, "raman_active": true, "kinetic_energy": "H 94%", "motion": "stretches O–H"}]}, "structure": {"cell": {"a": 5.568, "b": 4.955, "c": 8.501, "beta": 107.4}, "sites": [["Li", "2a", 0.058, 0, 0.3989], ["Li", "2a", 0.1823, 0.4905, 0.0023], ["H", "2a", 0.4462, 0.0901, 0.3113], ["H", "2a", 0.4775, 0.1834, 0.4863], ["Se", "2a", 0.2175, 0.9916, 0.7931], ["O", "2a", 0.0564, 0.8702, 0.6121], ["O", "2a", 0.1089, 0.8613, 0.9366], ["O", "2a", 0.1736, 0.3209, 0.7909], ["O", "2a", 0.4163, 1.0303, 0.4127], ["O", "2a", 0.4862, 0.4131, 0.1726]], "relaxed_in": "r²SCAN", "starting_structure": "a calculated one from the Materials Project"}, "ground_state": {"method": "r²SCAN", "program": "dft", "energy_above_hull_meV_per_atom": 6, "magnetic_order": "none"}, "notes_on_the_results": {"notes": ["The second strongest line, at 3637 cm⁻¹, is 84% as strong as the strongest, so a small error could make them change places.", "The Born charges, as means over directions and each element's atoms, are 1.07 for Li, 0.52 for H, 3.19 for Se and −1.27 for O. A line's dipole needn't follow from the mean Born charges, since their principal values run from −2.01 to −0.88 for O."]}, "run_times": {"this_property": ["r²SCAN DFPT Γ-point phonons, permittivity and Born charges with their ground state (20 atoms, 36 k-points, further k-points of its own for the field's response): 64 s on 16 vCPUs (Intel Xeon)."]}}